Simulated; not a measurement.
{"formula": "VTe2", "space_group": "C2/m", "property": "barrier to an atom's migration", "of": {"atom": "Te", "mechanism": "interstitial", "path": "the easiest"}, "method": {"name": "a search for hops in the learned potential PET-OMat, which gave no path to be calculated in r²SCAN+rVV10", "program": "UPET 0.3.1 and ASE 3.30", "known_error": "For self-interstitials in our tests, plain r²SCAN was within 0.06 eV of the measured barrier in four pure metals, and 0.8 eV above it in platinum."}, "notes": ["Within one search, any second potential only recalculates the energies, with no atom moved, and its figures aren't given here.", "The values leave out spin–orbit coupling.", "The remaining notes are on the crystal's structure and ground state.", "A real form can lie above another if it is made at high pressure or temperature. DFT can also misrank two forms, as r²SCAN puts rutile above anatase, and hcp Co above bcc.", "r²SCAN+rVV10 can give a metal moments that are too large, or that the real one lacks, and can choose the wrong order.", "r²SCAN's large moments on V made several metals' volumes over 5% too large in our tests."], "caution": "The crystal's structure or ground state is in some doubt; see the notes after the results.", "values": {"barrier_eV": null}, "structure": {"cell": {"a": 14.315, "b": 3.788, "c": 9.068, "beta": 108.31}, "sites": [["V", "2a", 0, 0, 0], ["V", "4i", 0.3516, 0, 0.6945], ["Te", "4i", 0.0158, 0, 0.3064], ["Te", "4i", 0.2957, 0, 0.3734], ["Te", "4i", 0.3583, 0, 0.9842]], "relaxed_in": "r²SCAN+rVV10", "starting_structure": "a calculated one from the Materials Project"}, "ground_state": {"method": "r²SCAN+rVV10", "program": "dft", "energy_above_hull_meV_per_atom": 93, "magnetic_order": "ferromagnetic", "kind_of_order_is_decided_in_this_method": false}, "notes_on_the_results": {"notes": ["No barrier is given, since in the learned potential PET-OMat the atoms round the interstitial rearrange too far for it to be followed from site to site, which can be a sign that the crystal itself is unstable. That rests on structures that the potential relaxed and DFT didn't.", "The remaining notes are on the crystal's structure and ground state.", "The crystal lies 93 meV per atom above another structure of this formula, one built by analogy with a form of MnTe₂, in space group Pa-3.", "The magnetic order is undecided, since the lowest states are too close to rank with confidence."]}, "run_times": {"this_property": ["The learned potential PET-OMat, relaxations and nudged elastic bands for an interstitial's hops, unfinished (46 atoms): 95 s on 16 vCPUs (AMD EPYC)."]}}